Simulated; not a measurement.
{"formula": "Ba5P3", "space_group": "C2/m", "property": "electric field gradients and quadrupole couplings", "method": {"name": "r²SCAN+rVV10", "program": "dft", "known_error": "In our tests on 74 crystals, none a known magnet or with a U, 83 quadrupole couplings lay typically 10% from the measured ones, but small ones can be far off, and in four salts with nearly degenerate d orbitals Fe's Mössbauer splittings were mostly 1.6 to 3 times too large."}, "notes": ["The gradients are for atoms at rest. Vzz is the tensor's principal value of largest size. A coupling is the size of eQVzz/h, for the isotope's tabulated quadrupole moment Q (Stone, IAEA, INDC(NDS)-0833, 2021). A site's number counts its element's sites in the structure's order.", "The gradients are those of the magnetic state, whose order, uneven filling of the orbitals or slight distortion can give a site a gradient or an asymmetry that the structure's symmetry forbids. Where it makes a site's atoms differ, the largest is given. An NQR line leaves out the hyperfine field of that order, which would split it."], "caution": "Some of these results are doubtful; see the notes after them.", "values": {"sites": {"Ba1": {"Vzz_1e21_V_per_m2": 4.16, "asymmetry": 0.98, "isotope": "137Ba", "quadrupole_coupling_size_MHz": 23.7, "highest_NQR_line_MHz": 13.6}, "Ba2": {"Vzz_1e21_V_per_m2": -7.4, "asymmetry": 0.9, "Vzz_axis": "towards a neighbouring P", "isotope": "137Ba", "quadrupole_coupling_size_MHz": 42.2, "highest_NQR_line_MHz": 23.8}, "Ba3": {"Vzz_1e21_V_per_m2": -11.1, "asymmetry": 0.2, "Vzz_axis": "at 80° to its shortest bond (to P)", "isotope": "137Ba", "quadrupole_coupling_size_MHz": 63.4, "highest_NQR_line_MHz": 31.9}, "P1": {"Vzz_1e21_V_per_m2": 0.94, "asymmetry": 0.75}, "P2": {"Vzz_1e21_V_per_m2": -2.18, "asymmetry": 0.74}, "P3": {"Vzz_1e21_V_per_m2": -2.5, "asymmetry": 0.71}}}, "structure": {"cell": {"a": 7.836, "b": 17.027, "c": 8.708, "beta": 104.93}, "sites": [["Ba", "4i", 0.2204, 0, 0.4655], ["Ba", "8j", 0.1858, 0.3071, 0.7089], ["Ba", "8j", 0.2446, 0.107, 0.8989], ["P", "4g", 0, 0.2472, 0], ["P", "4h", 0, 0.1582, 0.5], ["P", "4i", 0.4603, 0, 0.2273]], "relaxed_in": "r²SCAN+rVV10", "starting_structure": "a calculated one from the Alexandria database"}, "ground_state": {"method": "r²SCAN+rVV10", "program": "dft", "energy_above_hull_meV_per_atom": 53, "magnetic_order": "ferromagnetic", "kind_of_order_is_decided_in_this_method": false}, "notes_on_the_results": {"notes": ["At P1, P2 and P3, a coarser mesh of k-points may change the gradient by up to a quarter, or by 0.04 × 10²¹ V/m² where it is small.", "Where the asymmetry is near 1, Vzz's sign and axis say little.", "The remaining notes are on the crystal's structure and ground state.", "The crystal lies 53 meV per atom above another structure of this formula, one built by analogy in space group P6_3/mcm.", "The magnetic order is undecided, since a rougher run with opposed spins, which are slight within the atomic spheres, ended near or below parallel spins and wasn't followed up. DFT often gives a metal weak moments that the real one lacks, so this one's may not be real."]}, "run_times": {"this_property": ["r²SCAN+rVV10 single point with electric field gradients, 2 runs (16 atoms, spin-polarised): 94 s (420 k-points) and 94 s (192 k-points) on 16 vCPUs."]}}